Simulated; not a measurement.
{"formula": "NaHf2VF11", "space_group": "C2/m", "property": "relaxed structure and formation energy", "method": {"name": "r²SCAN+U (U = 1 eV on V)", "program": "dft", "known_error": "On oxides and halides with a U in our tests, it missed measured formation enthalpies by 0.03 eV per atom and volumes by 1% on average. Its competing phases and elements may have used one too. Put on one zero, their energies agreed within 0.13 meV per atom in nine of ten, but about one magnetic run in fifty ended in another state."}, "notes": ["A learned potential took the relaxation's first steps, and DFT finished it. No distortion of lower symmetry was looked for, except any that an order of spins or orbitals brings, so the crystal may be unstable against one.", "The values with spin–orbit coupling rest on a further run, with no atom moved and the spins started along c. All the others leave it out.", "The hull is built from a list of measured and predicted phases of these elements, in the same method. Most of those were relaxed by a learned potential and then loosely by DFT, which in a few left the potential's cell as it was.", "The energies of the metals with a U, and of O₂, F₂ and Cl₂, each have a shift that is fitted to measured formation enthalpies.", "In our tests on fluorides of Cr and Co, the method favoured the metal's higher valence by about 0.2 eV per metal atom, which bears on the energy above the hull.", "A label such as F1 counts that element's sites, in the structure's order.", "The formation energy is relative to bcc Na, hcp Hf, V's fitted energy and F₂'s fitted energy.", "Our list of phases has no other structure of this formula, so none was compared.", "Its gap is called direct or indirect in the zone of the magnetic cell, which is twice as large as the crystal's primitive cell and folds its bands.", "In our tests on five chlorides and bromides, the gap in r²SCAN with a U was up to 1.5 eV too narrow. We have tested no fluoride, whose gap may be several eV too narrow.", "r²SCAN+U can choose the wrong magnetic order, or give one to a crystal that really has none."], "structure": {"cell": {"a": 9.158, "b": 6.755, "c": 7.754, "beta": 116.2}, "sites": [["Na", "2a", 0, 0, 0], ["Hf", "4i", 0.4967, 0, 0.7664], ["V", "2c", 0, 0, 0.5], ["F", "2d", 0, 0.5, 0.5], ["F", "4g", 0, 0.3303, 0], ["F", "4i", 0.2523, 0, 0.649], ["F", "4i", 0.2661, 0, 0.1072], ["F", "8j", 0.0127, 0.2078, 0.3072]], "relaxed_in": "r²SCAN+U (U = 1 eV on V)", "before_relaxation": {"source": "a measured one from the Crystallography Open Database", "space_group": "C2/m", "cell": {"a": 9.105, "b": 6.759, "c": 7.736, "beta": 116.1}, "sites": [["Na", "2a", 0, 0, 0], ["Hf", "4i", 0.4972, 0, 0.7662], ["V", "2c", 0, 0, 0.5], ["F", "2d", 0, 0.5, 0.5], ["F", "4g", 0, 0.3312, 0], ["F", "4i", 0.2529, 0, 0.6487], ["F", "4i", 0.2659, 0, 0.1089], ["F", "8j", 0.012, 0.2095, 0.308]]}}, "values": {"formation_energy_eV_per_atom": -3.763, "energy_above_hull_meV_per_atom": 0, "band_gap_eV": 2.95, "gap_is_direct": true, "least_direct_gap_eV": 2.95, "density_g_per_cm3": 4.94, "volume_Å3_per_atom": 14.35, "magnetic_order": "antiferromagnetic", "kind_of_order_is_decided_in_this_method": true, "net_moment_μB_per_formula_unit": 0.0, "formation_energy_with_spin_orbit_eV_per_atom": -3.761, "band_gap_with_spin_orbit_eV": 2.92, "dimensions_of_bonding": 3, "is_polar": false, "nearest_neighbours_Å": {"Hf–F": 1.95, "V–F": 2.08, "Na–F": 2.2}, "neighbours": {"Na": "8 F (2 at 2.20, 2 at 2.23 and 4 at 2.72 Å) [distorted NaF₈ hexagonal bipyramid]", "Hf": "7 F at 1.95 to 2.13 Å [HfF₇ pentagonal bipyramid]", "V": "6 F (2 at 2.08 and 4 at 2.09 Å) [VF₆ octahedron, angles 84 to 96°]", "F1": "2 Hf at 2.08 Å (180° apart)", "F2": "2 Hf at 2.13 Å and 1 Na at 2.23 Å", "F3": "1 Hf at 2.01 Å and 1 V at 2.08 Å (Hf–F–V 174°)", "F4": "1 Hf at 1.95 Å and 1 Na at 2.20 Å", "F5": "1 Hf at 2.05 Å, 1 V at 2.09 Å (Hf–F–V 147°) and 1 Na at 2.72 Å"}, "shortest_distances_of_other_pairs_Å": {"Hf–Hf": 3.6, "Na–Hf": 3.83, "Na–V": 3.88, "Hf–V": 3.97}, "lowest_mixture_of_other_formulas": [{"formula": "HfVF6", "space_group": "Fm-3m", "share_of_atoms": 0.533, "formation_energy_eV_per_atom": -3.682, "structure_is_from": "the Materials Project"}, {"formula": "Na7Hf6F31", "space_group": "R3", "share_of_atoms": 0.419, "formation_energy_eV_per_atom": -3.809, "structure_is_by_analogy": true}, {"formula": "HfF4", "space_group": "P4_2/m", "share_of_atoms": 0.048, "formation_energy_eV_per_atom": -4.093, "structure_is_by_analogy": true}], "energy_above_that_mixture_meV_per_atom": -8}, "measured": ["Measured at an unlisted temperature: a = 9.105 Å, b = 6.759 Å, c = 7.736 Å and β = 116.10° (Schmidt et al., Zeitschrift für anorganische und allgemeine Chemie 627, 2344, 2001; COD 1532199). The relaxed volume is 0.7% larger. In the measured cell, the relaxed fractional coordinates put every atom within 0.02 Å of its measured place.", "Measured: volume 14.25 Å³/atom (diffraction)."], "notes_on_the_results": {"notes": ["The lowest orders that were compared lie within 1 meV per magnetic atom of each other, so in this method the crystal would order only below about 10 K, if at all, unless other pairs of spins couple more strongly.", "Through its 8 F, Na shares edges with 4 Hf and 2 V, and corners with 2 Hf. Through its 7 F, Hf shares edges with 2 Na and 1 Hf, and corners with 1 Na, 1 Hf and 3 V. Through its 6 F, V shares edges with 2 Na, and corners with 6 Hf.", "The HfF₄ in the mixture lies 6 meV per atom below a measured form, which is in space group C2/c (COD 1539700).", "The relaxed crystal is itself among the listed phases, one from the Materials Project, and the Materials Project or the COD lists a sample in its space group.", "Occupations of the d shells' natural orbitals, out of 1 for each spin, with U = 1 eV on V: V, majority 0.99 × 3, 0.10 × 2 and minority 0.09 × 2, 0.03 × 3."]}, "run_times": {"relaxation_and_ground_state": ["r²SCAN+U single point, 6 runs (15 atoms): from 10 s (48 k-points, light settings) to 18 s (60 k-points, spin-polarised, light settings) on 4 vCPUs (AMD EPYC), summing to 78 s.", "r²SCAN+U single point, 8 runs (spin-polarised): from 10 s (30 atoms, 24 k-points, light settings) to 25 s (30 atoms, 96 k-points) on 16 vCPUs (AMD EPYC), summing to 2.0 min.", "r²SCAN+U relaxation (15 atoms, 48 k-points, spin-polarised, 6 steps): 12 s on 16 vCPUs (AMD EPYC).", "r²SCAN+U single point with band energies, 3 runs (30 atoms, spin-polarised): from 18 s (18 k-points, bands at 11 k-points) to 60 s (96 k-points, bands at 64 k-points) on 16 vCPUs (AMD EPYC), summing to 1.9 min.", "r²SCAN+U+SOC single point with band energies (30 atoms, 18 k-points, bands at 11 k-points): 3.8 min on 16 vCPUs (AMD EPYC).", "Together these used 2.2 vCPU-hours."]}}